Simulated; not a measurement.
{"formula": "K2NaTlAs2", "space_group": "Ibam", "property": "relaxed structure and formation energy", "method": {"name": "r²SCAN+rVV10", "program": "dft"}, "notes": ["A learned potential took the relaxation's first steps, and DFT finished it. No distortion of lower symmetry was looked for, except any that an order of spins or orbitals brings, so the crystal may be unstable against one.", "The values with spin–orbit coupling rest on a further run, with no atom moved. All the others leave it out.", "The hull is built from a list of measured and predicted phases of these elements, in the same method. Most of those were relaxed by a learned potential and then loosely by DFT, which in a few left the potential's cell as it was.", "Without spin–orbit coupling, which lowers free atoms of Tl, Pb, Bi and Po, the cohesive energy is too high.", "The formation energy is relative to bcc K, bcc Na, hcp Tl and grey As.", "Our list of phases has no other structure of this formula, so none was compared.", "Without spin–orbit coupling, a narrow gap in r²SCAN+rVV10 of a compound of Sb, Te, Hg or Tl can be too wide as well as too narrow."], "caution": "Some of these results are doubtful; see the notes after them.", "structure": {"cell": {"a": 6.706, "b": 15.328, "c": 6.865}, "sites": [["K", "8j", 0.2443, 0.1735, 0], ["Na", "4a", 0, 0, 0.25], ["Tl", "4b", 0.5, 0, 0.25], ["As", "8j", 0.2268, 0.3952, 0]], "relaxed_in": "r²SCAN+rVV10", "before_relaxation": {"source": "a calculated one from the Open Quantum Materials Database", "space_group": "Ibam", "cell": {"a": 6.771, "b": 15.632, "c": 6.97}, "sites": [["K", "8j", 0.2451, 0.1746, 0], ["Na", "4a", 0, 0, 0.25], ["Tl", "4b", 0.5, 0, 0.25], ["As", "8j", 0.2261, 0.3951, 0]]}}, "values": {"formation_energy_eV_per_atom": -0.504, "energy_above_hull_meV_per_atom": 0, "cohesive_energy_eV_per_atom": 2.41, "band_gap_eV": 0.7, "gap_is_direct": true, "least_direct_gap_eV": 0.7, "density_g_per_cm3": 4.29, "volume_Å3_per_atom": 29.4, "magnetic_order": "none", "formation_energy_with_spin_orbit_eV_per_atom": -0.507, "band_gap_with_spin_orbit_eV": 0.66, "least_direct_gap_with_spin_orbit_eV": 0.66, "dimensions_of_bonding": 3, "is_polar": false, "nearest_neighbours_Å": {"Tl–As": 2.8, "Na–As": 2.98, "K–As": 3.4}, "neighbours": {"K": "5 As (2 at 3.40, 2 at 3.60 and 1 at 3.63 Å), 2 Na at 3.56 Å and 2 Tl at 3.60 Å [1 more As at 4.27 Å]", "Na": "4 As at 2.98 Å and 2 Tl at 3.35 Å [NaAs₄ tetrahedron, angles 104 to 115°]", "Tl": "4 As at 2.80 Å, 2 Na at 3.35 Å, 2 Tl at 3.43 Å and 4 K at 3.60 Å [TlAs₄ tetrahedron, angles 104 to 114°]", "As": "2 Tl at 2.80 Å, 2 Na at 2.98 Å and 5 K (2 at 3.40, 2 at 3.60 and 1 at 3.63 Å)"}, "shortest_distances_of_other_pairs_Å": {"Na–Na": 3.43}, "lowest_mixture_of_other_formulas": [{"formula": "KAs", "space_group": "P2_12_12_1", "share_of_atoms": 0.444, "formation_energy_eV_per_atom": -0.592, "structure_is_from": "the Materials Project"}, {"formula": "Na3As", "space_group": "P6_3/mmc", "share_of_atoms": 0.222, "formation_energy_eV_per_atom": -0.544, "structure_is_from": "the Materials Project"}, {"formula": "K2TlAs", "space_group": "Pca2_1", "share_of_atoms": 0.222, "formation_energy_eV_per_atom": -0.435, "structure_is_by_analogy": true}, {"formula": "Tl", "share_of_atoms": 0.111}], "energy_above_that_mixture_meV_per_atom": -23}, "notes_on_the_results": {"notes": ["With a gap as narrow as this crystal's, r²SCAN+rVV10 can put the wrong valley lowest, as it does in Ge.", "Through its 4 As, Na shares edges with 2 Na and 2 Tl, and corners with 4 Tl. Through its 4 As, Tl shares edges with 2 Na and 2 Tl, and corners with 4 Na. That count leaves out K.", "The relaxed crystal is itself among the listed phases, one from our own calculations.", "No moments survive from a start with parallel spins.", "The band gap is direct, at Γ."], "on_the_method": {"known_error": "On compounds with a large volume per atom in our tests, it missed measured formation enthalpies by 0.06 eV per atom and volumes by 1.7% on average. Its competing phases and elements may have used any of our builds. Put on one zero, their energies agreed within 0.13 meV per atom in nine of ten, but about one magnetic run in fifty ended in another state."}}, "run_times": {"relaxation_and_ground_state": ["The learned potential PET-MAD, first guess at the structure, which DFT may not use (12 atoms): 10 s on 4 vCPUs (AMD EPYC).", "r²SCAN+rVV10 single point, 3 runs (12 atoms): from 24 s (32 k-points) to 55 s (32 k-points, spin-polarised) on 4 vCPUs (Intel Xeon), summing to 1.8 min.", "r²SCAN+rVV10 relaxation (12 atoms, 72 k-points, 5 steps): 14 s on 16 vCPUs (Intel Xeon).", "r²SCAN+rVV10 single point with band energies (12 atoms, 64 k-points, bands at 80 k-points): 7 s on 16 vCPUs (AMD EPYC).", "r²SCAN+rVV10 single point with band energies (12 atoms, 64 k-points, bands at 15 k-points): 13 s on 4 vCPUs (Intel Xeon).", "r²SCAN+rVV10+SOC single point with band energies (12 atoms, 32 k-points, bands at 8 k-points): 16 s on 16 vCPUs (Intel Xeon).", "Together these used 18 vCPU-minutes."]}}